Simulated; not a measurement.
{"formula": "K3Na(SeO4)2", "space_group": "C2/c", "property": "band gap under pressure", "method": {"name": "r²SCAN, from cells of slightly less and more volume with the shape and atoms relaxed, at 0 K", "program": "dft", "known_error": "In our tests of r²SCAN on nine mostly stiff crystals without moments, the gap's dE/d ln V was on average 1.0 eV from the measured one and its dE/dP 7 meV per GPa, though a soft crystal's error per GPa can be many times that."}, "notes": ["The remaining notes are on the crystal's structure and ground state.", "The gap in r²SCAN is typically 20 to 30% too narrow, by our tests."], "structure": {"cell": {"a": 10.098, "b": 5.859, "c": 15.001, "beta": 89.83}, "sites": [["K", "4e", 0, 0.0499, 0.25], ["K", "8f", 0.1714, 0.4793, 0.587], ["Na", "4a", 0, 0, 0], ["Se", "8f", 0.1633, 0.4853, 0.8636], ["O", "8f", 0.0837, 0.2452, 0.8845], ["O", "8f", 0.0853, 0.3046, 0.4158], ["O", "8f", 0.1708, 0.4567, 0.2574], ["O", "8f", 0.1865, 0.0327, 0.0933]], "relaxed_in": "r²SCAN", "starting_structure": "a measured one from the Crystallography Open Database"}, "values": {"gap_slope_with_pressure_meV_per_GPa": 70.7, "gap_slope_with_log_volume_eV": -2.38, "least_direct_gap_slope_with_log_volume_eV": -2.36, "hydrostatic_bulk_modulus_GPa": 33.6}, "ground_state": {"method": "r²SCAN", "program": "dft", "energy_above_hull_meV_per_atom": 0, "band_gap_eV": 4.7, "magnetic_order": "none"}, "notes_on_the_results": {"notes": ["With 2% less and more volume (steps of 0.02 in ln V), and the shape and atoms relaxed, the pressure changes by +0.71 and −0.63 GPa, which is a bulk modulus of 33.6 GPa. Each 1% of volume changes a by 0.37%, b by 0.31% and c by 0.32%, and the angles too.", "The r²SCAN gap changes by +49 meV when squeezed and by −46 meV when stretched, so dE/d ln V is −2.38 eV and dE/dP is 70.7 meV per GPa.", "The gap stays direct, so the least direct gap has nearly the same slope."]}, "run_times": {"this_property": ["r²SCAN relaxation in a fixed cell, 9 runs (28 atoms, 98 k-points): from 12 s (3 steps) to 77 s (5 steps) on 16 vCPUs, summing to 6.8 min.", "r²SCAN single point with band energies, 3 runs (28 atoms, 24 k-points, bands at 38 k-points): 6 s each on 16 vCPUs (AMD EPYC), summing to 18 s.", "Together these used 1.9 vCPU-hours."]}}